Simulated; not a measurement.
{"formula": "CaVO3", "space_group": "Pnma", "property": "a calculation that gave no result", "of": {"calculation": "a search for hops in a learned potential", "settings": {"ion": "Ca", "by": "interstitial"}}, "method": {"name": "a search for hops in a learned potential, for the crystal as relaxed in r²SCAN+U (U = 1 eV on V)", "program": "UPET 0.3.1, and the DFT code"}, "notes": ["The remaining notes are on the crystal's structure and ground state.", "r²SCAN+U can choose the wrong magnetic order, or give one to a crystal that really has none.", "A U can give moments to a compound with one d electron that really has none, as it does the metal SrVO₃, and VO₂, whose ions really pair."], "structure": {"cell": {"a": 5.302, "b": 7.669, "c": 5.296}, "sites": [["Ca", "4c", 0.036, 0.25, 0.4961], ["V", "4a", 0, 0, 0], ["O", "4c", 0.4851, 0.25, 0.5677], ["O", "8d", 0.2183, 0.5343, 0.7011]], "relaxed_in": "r²SCAN+U (U = 1 eV on V)", "starting_structure": "a calculated one from the Materials Project"}, "ground_state": {"method": "r²SCAN+U", "program": "dft", "energy_above_hull_meV_per_atom": 0, "magnetic_order": "antiferromagnetic"}, "notes_on_the_results": {"notes": ["No barrier is given for interstitial Ca, since the search in the learned potential failed to reach the saddle of a hop that may decide the barrier. So DFT had no sound path to calculate. The search ran in the learned potential PET-OMat, in a supercell of 80 atoms that repeats every 10.6 Å, with the crystal's lattice held. The interstitial and its saddles were then relaxed again in a cell of 320 atoms (15.0 Å), whose energies are given. The potential has no notion of charge. The interstitial is at (0.16, 0.75, 0.34), with 8 O at 2.13 to 2.49 Å, 4 V at 2.84 Å, 1 Ca at 2.35 Å and 1 more Ca at 2.79 Å. Energies are counted from the interstitial's lowest form. The lowest hops are one in which 2 atoms move together, by 4.11 and 3.96 Å, with its saddle at 1.62 eV; one in which 2 atoms move, but not in step, by 4.68 and 2.46 Å, at 1.62 eV; one in which 2 atoms move, but not in step, by 4.68 and 3.81 Å, at 1.62 eV; one in which 2 atoms move, but not in step, by 5.36 and 2.46 Å, at 1.63 eV; one of 5.54 Å, at 1.63 eV. Of 22 candidate hops, 10 were followed to a saddle. As the potential relaxes them, without DFT, the hops that it followed to a saddle cross the crystal in the bc plane at 1.62 eV, which is at best an upper limit. That figure doesn't count as a value. Halfway along, and roughly relaxed by the potential in the smaller cell, one hop whose saddle wasn't reached lies at 1.01 eV. The search broke down there, so that is no result. Its band had its highest image at 1.74 eV when given up, which is no result either. Every barrier, place, length and energy here, but the perfect crystal's, comes from structures that the learned potential relaxed and DFT didn't. Fixed settings of the search for hops, unless a run says otherwise: BFGS relaxes the defect's forms to 0.015 eV/Å or for 150 steps, whichever comes first. Each hop is first relaxed halfway along, in up to 5 of the roomiest ways past the atoms in between. Only hops that may bear on a barrier, and a few more, get a band, by one of those ways. Another way gets one only if its middle lies below that band's top, so a lower way can be missed. A band starts with 5 to 9 images between its ends, and has springs of 1 eV/Å² and the improved tangent. FIRE moves it to 0.3 eV/Å or for 25 steps, and then, with its top image climbing and looser limits for the others, to 0.04 eV/Å or for 80 steps. A band that passes a resting place is split there. A top image that hasn't settled is then moved on its own, by BFGS. A hop is given up if its ends relax to other places, if over 0.12 eV/Å is left on its top image, or if an atom jumps over 2.2 Å between images. In a larger cell BFGS relaxes each form and saddle to 0.01 eV/Å or for 110 steps, with a saddle kept from moving along its unstable mode, or along its band if none is found. It counts as lost there if its fastest atom's distance to one of its 4 nearest neighbours changes by over 0.3 Å. Any band still running 120 minutes into the search is stopped, and so is any relaxation at 180 minutes. Fixed settings of the denser bands in PET-OMat: up to 12 hops that still have no saddle, and may decide the easiest path or the barrier that was asked for, get such bands from two starts, and keep the lower. Those have 7 to 35 images between their ends, whatever number the run has set, and springs of 5 eV/Å². FIRE moves them whole for up to 250 steps, and only then do their top images climb, by BFGS. They are given up 220 minutes into the search, and in this potential the search's other two limits on time are 180 minutes longer than usual. Within one search, any second potential only recalculates the energies, with no atom moved, and its figures aren't given here."]}, "run_times": {"this_calculation": ["The learned potential PET-OMat, relaxations and nudged elastic bands for an interstitial's hops, then single points of the smaller cell in MACE-MPA-0 (81 atoms, at least 10 paths, minima and saddles relaxed again with 321 atoms): 4.2 h on 16 vCPUs (Intel Xeon)."]}}